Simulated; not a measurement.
{"material": "amorphous Hf₀.₅Pr₀.₅O₁.₂₇N₀.₃₂ on GaN", "family": "amorphous insulators on GaN and silicon carbide", "design": {"channel": "GaN", "host": "Hf", "guest": "Pr", "share": 0.5, "nitrogen": 0.2}, "what": "one cell of amorphous Hf₀.₅Pr₀.₅O₁.₂₇N₀.₃₂", "formula": "Hf19Pr19N13O47", "method": "Quenched from the melt with the learned potential PET-MAD, which also gave the vibrations, and relaxed with its cell in r²SCAN (our DFT code). The gap with vibrations is from one snapshot, so its difference from the gap at rest is noisy. A gap is at Γ. It passes over one filled level for every 20 anions, and up to as many empty ones that are spread over fewer than ten atoms. The optical permittivity is from r²SCAN in VASP.", "check_against_measurements": {"summary": "Barriers for holes were compared with 18 photoemission values from three groups, mostly of simple oxides on GaN. A change of insulator within one group's values was 0.63 eV off, against 1.03 eV for predicting no change, but among the metal oxides alone it was hardly better than predicting no change. Barriers for electrons failed the same check (1.6 eV off, no better than no change), and oxynitrides, the interface's own dipole and the other properties are unchecked.", "properties": {"barrier for holes": {"bar": "missed, with an error in a change of 0.63 eV, where 0.5 was allowed and predicting no change gives 1.03", "least_change_taken_as_resolved": "0.65 eV"}}, "failed": {"barrier for electrons": "an error in a change of 1.63 eV, against a bar of 0.50 and 1.60 for predicting no change"}}, "known_limit": "Against 12 measured cases on GaN and SiC, ten of this method's conduction edges were within about 0.8 eV, as often high as low. MgO's was about 3 eV too low, and that of an oxide of Al and Ti 1.5 eV too high. So a change in the barrier for electrons between insulators was no better than predicting none. Where our DFT code holds a lanthanide's 4f shell in the core, it uses pslibrary's PAW files with an added f projector. That projector was set by agreement with VASP, so a repeat in VASP isn't wholly independent.", "caveats": ["The learned potential treated Pr as La. DFT has Pr with its 4f shell in the core, so the edges leave out any 4f levels.", "By our own rule, a cell is partly crystallised if its cations' strongest Bragg peak is over half a perfect crystal's. Glassy ones have 0.15 to 0.4 of it, and some lie between.", "The hybrid's gaps of these glasses can miss those of real films by about 2 eV either way. Silica's is 9.9 eV against a measured 8.9 (Afanas'ev and Stesmans, 2000), and MgO's barriers on GaN are 2.3 eV for holes and 0.1 for electrons, against a measured 1.2 and 2.8 (Supardan and colleagues, 2019)."], "quench_ps": 13.8, "partly_crystallised": false, "density_g_cm3": 7.782, "optical_permittivity_zz": 4.692, "gap_ev": {"r2scan": 3.132, "hse06": 3.917, "dielectric_dependent_pbe0": 4.368, "dielectric_dependent_pbe0_with_vibrations": 4.446}, "cations": {"Hf": {"anions_around": 5.684, "median_bond_angstrom": 2.104}, "Pr": {"anions_around": 6.579, "median_bond_angstrom": 2.464}}, "largest_force_left_ev_angstrom": 0.032, "structure_from_learned_potential": {"lattice_angstrom": [[11.464, 0.0, 0.0], [0.0, 11.464, 0.0], [0.0, 0.0, 11.464]], "sites_fractional": [["Hf", 0.4566, 0.7012, 0.6394], ["Hf", 0.5491, 0.6188, 0.9086], ["Hf", 0.7973, 0.7304, 0.857], ["Pr", 0.5707, 0.2949, 0.8488], ["Pr", 0.896, 0.2929, 0.0654], ["O", 0.0659, 0.5854, 0.4653], ["N", 0.8238, 0.7272, 0.6744], ["Hf", 0.6014, 0.8053, 0.1191], ["O", 0.0863, 0.8581, 0.4823], ["O", 0.0903, 0.941, 0.2216], ["N", 0.5055, 0.4612, 0.9714], ["N", 0.8825, 0.1702, 0.4782], ["O", 0.558, 0.4927, 0.2929], ["Hf", 0.7434, 0.5536, 0.6508], ["O", 0.6523, 0.0723, 0.8916], ["O", 0.422, 0.9658, 0.3526], ["O", 0.1321, 0.3527, 0.6097], ["O", 0.4829, 0.6641, 0.1199], ["Pr", 0.2794, 0.2441, 0.0048], ["N", 0.3361, 0.6768, 0.5155], ["Pr", 0.4409, 0.6644, 0.3365], ["O", 0.4822, 0.2781, 0.1722], ["Hf", 0.0671, 0.5651, 0.9701], ["O", 0.5952, 0.7826, 0.7762], ["Pr", 0.9991, 0.2984, 0.7611], ["O", 0.3732, 0.6698, 0.93], ["Pr", 0.0862, 0.7356, 0.3173], ["Pr", 0.4206, 0.1854, 0.3388], ["O", 0.8742, 0.7032, 0.2837], ["O", 0.6777, 0.2865, 0.0414], ["O", 0.9144, 0.1078, 0.9752], ["O", 0.6787, 0.7144, 0.9922], ["N", 0.1743, 0.5923, 0.806], ["Pr", 0.9612, 0.3921, 0.4724], ["N", 0.1641, 0.723, 0.0277], ["Pr", 0.9134, 0.9443, 0.1017], ["Pr", 0.305, 0.2293, 0.6426], ["O", 0.9043, 0.4832, 0.6522], ["O", 0.6541, 0.4009, 0.6244], ["O", 0.2557, 0.1269, 0.4485], ["Hf", 0.5884, 0.4391, 0.4574], ["O", 0.2731, 0.5379, 0.2625], ["O", 0.2843, 0.1267, 0.1913], ["O", 0.1557, 0.1895, 0.8496], ["Hf", 0.5826, 0.4167, 0.1256], ["Hf", 0.147, 0.4279, 0.1951], ["Pr", 0.5926, 0.101, 0.0866], ["Hf", 0.143, 0.02, 0.7971], ["O", 0.9951, 0.4062, 0.9251], ["N", 0.6147, 0.6427, 0.5376], ["Hf", 0.5906, 0.9336, 0.3914], ["O", 0.1373, 0.3547, 0.3559], ["O", 0.4434, 0.1488, 0.9455], ["O", 0.7175, 0.9352, 0.1266], ["O", 0.6361, 0.086, 0.3196], ["O", 0.5239, 0.887, 0.5594], ["Pr", 0.9339, 0.9789, 0.5494], ["Pr", 0.4576, 0.9881, 0.8123], ["Pr", 0.247, 0.4864, 0.4857], ["N", 0.2723, 0.0377, 0.6864], ["O", 0.8433, 0.892, 0.8993], ["O", 0.3564, 0.8118, 0.7358], ["O", 0.4843, 0.9152, 0.0587], ["O", 0.8931, 0.1115, 0.2129], ["Hf", 0.2281, 0.7663, 0.8601], ["Pr", 0.0314, 0.6657, 0.6617], ["Hf", 0.7935, 0.1948, 0.3306], ["Pr", 0.1042, 0.1435, 0.2968], ["O", 0.7401, 0.5025, 0.1195], ["N", 0.0132, 0.531, 0.1521], ["O", 0.5072, 0.1642, 0.689], ["O", 0.7872, 0.5311, 0.4218], ["N", 0.8721, 0.3471, 0.2792], ["N", 0.7563, 0.8745, 0.4667], ["O", 0.7534, 0.9973, 0.6752], ["O", 0.98, 0.068, 0.7308], ["O", 0.2501, 0.9461, 0.9225], ["Hf", 0.3025, 0.6354, 0.1], ["Hf", 0.8546, 0.5224, 0.239], ["Hf", 0.7406, 0.7113, 0.4009], ["Pr", 0.2808, 0.9319, 0.1327], ["N", 0.2364, 0.4739, 0.0274], ["O", 0.6989, 0.5674, 0.8175], ["O", 0.4569, 0.5663, 0.7517], ["O", 0.1031, 0.8419, 0.7587], ["N", 0.6105, 0.7814, 0.2997], ["O", 0.286, 0.7608, 0.2384], ["Hf", 0.688, 0.8414, 0.6328], ["Hf", 0.8173, 0.0595, 0.8383], ["O", 0.4278, 0.3718, 0.4823], ["Hf", 0.3199, 0.5013, 0.8602], ["O", 0.6541, 0.2876, 0.4149], ["Pr", 0.6905, 0.193, 0.6017], ["Pr", 0.2869, 0.9213, 0.5197], ["O", 0.7933, 0.2311, 0.7737], ["O", 0.9434, 0.6538, 0.8845], ["O", 0.352, 0.3395, 0.813], ["O", 0.102, 0.27, 0.1299]]}, "structure_after_r2scan": {"lattice_angstrom": [[11.265, -0.124, 0.09], [-0.124, 11.362, 0.082], [0.09, 0.082, 11.676]], "sites_fractional": [["Hf", 0.4549, 0.7012, 0.6364], ["Hf", 0.5539, 0.6213, 0.9038], ["Hf", 0.8026, 0.7377, 0.8538], ["Pr", 0.5749, 0.295, 0.8512], ["Pr", 0.8925, 0.2968, 0.0707], ["O", 0.0635, 0.5817, 0.4613], ["N", 0.8326, 0.7309, 0.6734], ["Hf", 0.6016, 0.8033, 0.1196], ["O", 0.0863, 0.8503, 0.488], ["O", 0.0817, 0.9353, 0.2206], ["N", 0.5045, 0.4609, 0.9678], ["N", 0.8859, 0.1677, 0.4724], ["O", 0.5558, 0.4908, 0.2996], ["Hf", 0.7476, 0.5543, 0.6512], ["O", 0.6522, 0.0734, 0.8928], ["O", 0.4178, 0.9628, 0.3648], ["O", 0.1352, 0.3558, 0.6071], ["O", 0.4881, 0.6526, 0.1239], ["Pr", 0.2757, 0.2449, 0.0041], ["N", 0.3343, 0.6707, 0.5161], ["Pr", 0.4388, 0.6626, 0.336], ["O", 0.4788, 0.2783, 0.1731], ["Hf", 0.0634, 0.5652, 0.9719], ["O", 0.6006, 0.7871, 0.778], ["Pr", 0.0021, 0.3038, 0.7633], ["O", 0.3769, 0.6735, 0.931], ["Pr", 0.0867, 0.738, 0.319], ["Pr", 0.4182, 0.1785, 0.3396], ["O", 0.8778, 0.7026, 0.2863], ["O", 0.6757, 0.2905, 0.0406], ["O", 0.9135, 0.1193, 0.9703], ["O", 0.6795, 0.7217, 0.9876], ["N", 0.1739, 0.5923, 0.8095], ["Pr", 0.9585, 0.3905, 0.472], ["N", 0.1682, 0.7253, 0.0272], ["Pr", 0.9144, 0.953, 0.095], ["Pr", 0.31, 0.2335, 0.644], ["O", 0.9086, 0.4816, 0.652], ["O", 0.6523, 0.4006, 0.6247], ["O", 0.2466, 0.122, 0.4486], ["Hf", 0.5905, 0.4316, 0.4581], ["O", 0.273, 0.5344, 0.2618], ["O", 0.2846, 0.1204, 0.1893], ["O", 0.157, 0.1918, 0.8491], ["Hf", 0.5765, 0.4204, 0.1235], ["Hf", 0.1446, 0.4249, 0.1947], ["Pr", 0.587, 0.1017, 0.0852], ["Hf", 0.1434, 0.0222, 0.7968], ["O", 0.9922, 0.4064, 0.9269], ["N", 0.6201, 0.6522, 0.5434], ["Hf", 0.5892, 0.9332, 0.3919], ["O", 0.131, 0.3488, 0.3535], ["O", 0.4429, 0.1488, 0.9469], ["O", 0.7173, 0.9369, 0.1231], ["O", 0.6274, 0.0853, 0.3088], ["O", 0.5233, 0.8862, 0.5615], ["Pr", 0.9371, 0.9802, 0.5535], ["Pr", 0.4589, 0.9923, 0.81], ["Pr", 0.2449, 0.4782, 0.4748], ["N", 0.2752, 0.0401, 0.6879], ["O", 0.8556, 0.8982, 0.8984], ["O", 0.3582, 0.8117, 0.7333], ["O", 0.4795, 0.9114, 0.0702], ["O", 0.8912, 0.1153, 0.2102], ["Hf", 0.2284, 0.7665, 0.8589], ["Pr", 0.0408, 0.6654, 0.6533], ["Hf", 0.7911, 0.191, 0.3306], ["Pr", 0.1029, 0.1383, 0.2955], ["O", 0.7394, 0.5053, 0.1207], ["N", 0.0108, 0.5278, 0.1514], ["O", 0.5109, 0.1638, 0.6926], ["O", 0.7818, 0.5275, 0.4258], ["N", 0.8641, 0.348, 0.2817], ["N", 0.7584, 0.8793, 0.4647], ["O", 0.7542, 0.9982, 0.6769], ["O", 0.982, 0.075, 0.7279], ["O", 0.2504, 0.9489, 0.92], ["Hf", 0.3049, 0.6348, 0.0983], ["Hf", 0.8507, 0.5231, 0.2408], ["Hf", 0.7411, 0.7144, 0.4013], ["Pr", 0.2726, 0.9277, 0.1237], ["N", 0.2377, 0.4716, 0.03], ["O", 0.7036, 0.5684, 0.8152], ["O", 0.4586, 0.5695, 0.7529], ["O", 0.105, 0.8427, 0.7561], ["N", 0.6113, 0.783, 0.3001], ["O", 0.2878, 0.7593, 0.2352], ["Hf", 0.6894, 0.8389, 0.6309], ["Hf", 0.8188, 0.0634, 0.837], ["O", 0.4234, 0.3592, 0.4828], ["Hf", 0.3217, 0.5008, 0.8619], ["O", 0.6496, 0.2773, 0.4219], ["Pr", 0.695, 0.1922, 0.6048], ["Pr", 0.286, 0.9195, 0.5268], ["O", 0.7946, 0.2368, 0.7706], ["O", 0.9421, 0.6578, 0.8946], ["O", 0.3525, 0.3404, 0.8125], ["O", 0.1012, 0.2663, 0.1311]]}, "run_times": ["r²SCAN and HSE06 on the channel's crystal in our DFT code (4 atoms): 11 s on 16 vCPUs (Intel Xeon).", "melt, quench and vibrations of the glass with PET-MAD, 6 runs (98 atoms): 1,657 to 2,570 s each on 4 vCPUs (AMD EPYC).", "r²SCAN relaxation of the glass in our DFT code, 6 runs (98 atoms): 226 to 1,152 s each on 16 vCPUs (Intel Xeon).", "levels of the glass in our DFT code, once with HSE06 and twice with dielectric-dependent PBE0, 6 runs (98 atoms): 618 to 1,307 s each on 16 vCPUs (Intel Xeon).", "melt and quench of the insulator on the channel with PET-MAD, 10 runs (280 atoms): 1,092 to 2,115 s each on 16 vCPUs (AMD EPYC).", "r²SCAN relaxation of the stack in our DFT code, 10 runs (370 atoms): 598 to 1,715 s each on 16 vCPUs (Intel Xeon)."]}